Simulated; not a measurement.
{"formula": "Co2RuTa4Se12", "space_group": "C2/m", "property": "magnetic ground state among collinear orders", "method": {"name": "r²SCAN+rVV10", "program": "dft", "known_error": "On metals with no moment on V to Ni or in an f shell in our tests, it told rightly whether a magnet has a net moment or is an antiferromagnet in 4 of 7, gave moments to 7 of 18 that have no magnetic order, and made weak magnets' moments several times too large. Its competing phases and elements may have used any of our builds. Put on one zero, their energies agreed within 0.13 meV per atom in nine of ten, but about one magnetic run in fifty ended in another state."}, "notes": ["The moments are spins alone, and a site's is that within a sphere whose radius is about 0.4 of its atom's shortest bond.", "The values with spin–orbit coupling rest on a further run, with no atom moved and the spins started along c. All the others leave it out.", "The magnetic orders were compared without spin–orbit coupling, which is strong on Ru, and can change which is lowest.", "r²SCAN+rVV10 can give a metal moments that are too large, or that the real one lacks, and can choose the wrong order."], "caution": "Some of these results are doubtful; see the notes after them.", "values": {"magnetic_order": "ferromagnetic", "kind_of_order_is_decided_in_this_method": false, "net_moment_μB_per_formula_unit": 1.33, "magnetisation_T": 0.039, "site_moments_μB": {"Ru": 1.01}, "spin_polarisation_at_fermi_level_percent": -40, "with_spin_orbit": {"sizes_of_spin_moments_μB": {"Ru": 0.88}, "net_spin_moment_μB_per_formula_unit": 1.17}, "without_it_on_the_same_k_points": {"sizes_of_spin_moments_μB": {"Ru": 0.89}, "net_spin_moment_μB_per_formula_unit": 1.19}, "list_of_orders": [{"order": "spins opposed in none of the Ru–Ru pairs at 3.37 Å, all at 6.85 Å and none at 18.05 Å", "energy_meV_per_magnetic_atom": -0.6}, {"order": "spins opposed in none of the Ru–Ru pairs at 3.37 Å, none at 6.85 Å and all at 18.05 Å", "energy_meV_per_magnetic_atom": -0.1}, {"order": "parallel spins", "energy_meV_per_magnetic_atom": 0}, {"order": "spins opposed in none of the Ru–Ru pairs at 3.37 Å, all at 6.85 Å and all at 18.05 Å", "energy_meV_per_magnetic_atom": 2.3}, {"order": "spins opposed in all of the Ru–Ru pairs at 3.37 Å, half at 6.85 Å and half at 18.05 Å (0.8 μB on Ru)", "energy_meV_per_magnetic_atom": 43}]}, "structure": {"cell": {"a": 13.265, "b": 3.375, "c": 19.212, "beta": 110.72}, "sites": [["Co", "4i", 0.2308, 0, 0.2831], ["Ru", "2a", 0, 0, 0], ["Ta", "4i", 0.255, 0, 0.5947], ["Ta", "4i", 0.3783, 0, 0.8539], ["Se", "4i", 0.0374, 0, 0.8845], ["Se", "4i", 0.1308, 0, 0.4486], ["Se", "4i", 0.194, 0, 0.0722], ["Se", "4i", 0.1869, 0, 0.7638], ["Se", "4i", 0.3811, 0, 0.3955], ["Se", "4i", 0.3998, 0, 0.7222]], "relaxed_in": "r²SCAN+rVV10", "starting_structure": "a calculated one from the Open Quantum Materials Database"}, "ground_state": {"method": "r²SCAN+rVV10", "program": "dft", "energy_above_hull_meV_per_atom": 44}, "notes_on_the_results": {"notes": ["By their coarse meshes of k-points, the list's energies can be several meV off.", "The polarisation is averaged over about 0.1 eV, and is negative since it favours the minority spin.", "The magnetic order is undecided, since the lowest states are too close to rank with confidence. One of them has opposed spins and no net moment, and the values are for another.", "This is the lowest state found from 15 collinear starts. The list's distances and energies, per Ru, are from rougher runs with fewer k-points, on the structure relaxed from parallel spins. With the two compared states relaxed and with the full k-points, the best other state lies 1.3 meV per Ru higher. The list leaves out further states, from +18.6 up."]}}